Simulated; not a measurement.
{"formula": "Ga3AlP4", "space_group": "P-43m", "property": "point defect", "of": {"defect": "Al on Ga's site"}, "method": {"name": "HSE06 supercell at one k-point, with the atoms relaxed from where r²SCAN left them after a search in PBEsol, and corrected for its size, with r²SCAN's changes of energy in a larger supercell of 96 atoms", "program": "VASP 6.6.1, with our DFT code for the band gap and the permittivities, and pydefect 0.10.1 for the correction", "known_error": "This sort of defect wasn't checked systematically, but donors' levels deeper than 0.1 eV were 0.3 eV from measured ones on average, and anion vacancies' 0.5 eV; those tests had no larger supercell and no relaxation in the hybrid."}, "notes": ["An electron that might trap itself beside it wasn't sought. Only the nearest neighbours are listed, so longer bonds may be left out.", "The remaining notes are on the crystal's structure and ground state.", "The gap in r²SCAN is typically 20 to 30% too narrow, by our tests."], "values": {"host_band_gap_eV": 2.29, "stable_charges": [0], "transition_levels": []}, "structure": {"cell": {"a": 5.46}, "sites": [["Ga", "3c", 0, 0.5, 0.5], ["Al", "1a", 0, 0, 0], ["P", "4e", 0.25, 0.25, 0.25]], "relaxed_in": "r²SCAN", "starting_structure": "an ordered model of a disordered alloy, made by putting other elements into a structure from the Materials Project or the Crystallography Open Database and relaxing it with the learned potential PET-OMat"}, "ground_state": {"method": "r²SCAN", "program": "our DFT code", "energy_above_hull_meV_per_atom": 3, "magnetic_order": "none"}, "notes_on_the_results": {"notes": ["Charges from +2 to −2 were calculated, in a supercell of 48 atoms whose images lie 9.5 Å apart. There, at one mean-value k-point, away from Γ, VASP relaxed 14 defect structures with PBEsol, and then, with r²SCAN, the best at each charge that the defect held. A relaxation stops, often at its first step in the second functional, once it is predicted to gain under 4 meV more in the first or 8 meV in the second, and that gain is counted. One that runs out of steps may have up to 50 meV left. The size correction (after Kumagai and Oba) uses a static permittivity of 10.9.", "VASP then relaxed the perfect cell and two of the defect's structures in HSE06, on the same lattice. The perfect cell's atoms hardly moved. The valence-band top is the perfect cell's highest level, moved by r²SCAN's step from its k-point to the true top, and the gap of 2.3 eV is HSE06's by our DFT code.", "With r²SCAN, VASP also relaxed the states that are stable or nearly so in a larger supercell, of 96 atoms whose images lie 13.4 Å apart, and corrected them likewise. That changed their energies by 0.00 eV at 0. HSE06 wasn't run in that cell, and its energies at those charges are given the same changes.", "The defect is neutral at every Fermi level, with no level found in the gap. No positive state was found to be stable in the gap. No negative state was found to be stable in the gap.", "Counting from the valence-band top, the study from r²SCAN's energies, in the same gap, has no level in the gap.", "At a charge of 0, it has 4 P at 2.36 Å, where Ga had 4 P at 2.36 Å.", "The defect's own relaxation in HSE06 gained 0.01 eV at +2 and 0.00 eV at 0."]}, "run_times": {"this_property": ["Our DFT code, r²SCAN single point (8 atoms, 54 k-points): 4 s on 4 vCPUs (AMD EPYC).", "Our DFT code, HSE06 single point with band energies (8 atoms, 54 k-points, bands at 2 k-points): 17 s on 16 vCPUs (AMD EPYC).", "Our DFT code, r²SCAN single point with band energies (8 atoms, 108 k-points, bands at 4 k-points): 5 s on 4 vCPUs (AMD EPYC).", "Our DFT code, r²SCAN DFPT Γ-point phonons, permittivity and Born charges with their ground state (8 atoms, 5×5×5 k-mesh, 5×5×5 k-mesh for the density and further k-points of its own for the field's response): 19 s on 16 vCPUs (AMD EPYC).", "pydefect, finite-size charge corrections, 15 runs: 2 to 3 s each on 4 vCPUs, summing to 37 s.", "Its runs, timed or not, include those on the perfect crystal, and the semilocal search for the defect's structures."]}}